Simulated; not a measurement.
{"property": "adsorption energy", "adsorbate": "SnCl4", "adsorbate_name": "tin tetrachloride", "adsorbate_formula": "Cl4Sn", "surface": "TiN(111), with a full layer of NH in the places of the next N", "series": ["Adsorption of the compounds MCl4 on TiN(111), with a full layer of NH in the places of the next N, changing the central atom M"], "definition": "The energy of the slab with one adsorbate, less those of the relaxed clean slab and the free adsorbate, so that a negative one means binding. It has no zero-point, thermal or spin–orbit term.", "method": "Plane-wave PAW DFT, with a dipole correction and Gaussian smearing of 0.2 eV, extrapolated to none. r²SCAN+rVV10 relaxed the slabs at a cutoff of 570 eV with a shifted 2×2 mesh, and their energies are single points with a shifted 3×3 mesh. rev-vdW-DF2 and vdW-DF2 each relaxed the lowest structure and its references again, with no search of its own (so a looser form may be lower in it) and with the slab scaled to its own lattice, at 510 eV (570 for vdW-DF2). The free adsorbate is in a box, at Γ with 0.01 eV of smearing. The DFT code's cutoffs are the middle of a smooth edge, and its single points have its search for lower electronic states. The slab's runs have no spin.", "slab": "The slab was cut from the bulk crystal, with 7 atomic layers, of which 4 are Ti. The lowest 3 are held at the bulk's places. A held layer of O covers its back. Its cell has 48 Ti, 48 N, 12 H and 12 O, and one adsorbate on one side, which is 1.08 per nm².", "search": "The learned potential PET-MAD with D3 and another learned potential proposed poses from 208 starts and 48 further moves. DFT took a few steps in 12 trials, and went on to relax 5. The search was for the whole molecule, and didn't look for its reactions, whose products may lie much lower. Starts were put in contact, so a barrier may lie between the gas and a structure here.", "known_errors": "This sort of face wasn't checked against measurements. On others r²SCAN+rVV10 mostly bound small adsorbates too strongly, with mean errors of 23% for atoms, radicals and CO on bare metals, 31% for other molecules there and 41% on bare conducting compounds. Against the RPA on its own structures, on Cu, Ru, Mo and TiN, r²SCAN+rVV10 bound molecules more strongly by 0.42 eV on average (44%, in 38 cases), and atoms and radicals by 0.45 eV (12%, in 17). rev-vdW-DF2 did so by 21% and 13%. In 70 random cases, two searches that were at least as thorough as this one differed by over 0.05 eV in five (by up to 1.2 eV, or about 50%), and in a sixth only one of them found a minimum with the molecule whole. So a lower structure is missed in a few per cent or more. In 25 cases, 1.3 to 2 times the area moved the energy by 0.02 eV on average (1%), and 0.19 at most. On ten metallic faces two more held layers moved CO's and O's energies by 0.06 eV on average (2%), and by 0.13 at most.", "notes": ["The full, ordered layer is an idealised ending."], "adsorption_energy_eV": {"r²SCAN+rVV10": -1.48, "rev-vdW-DF2": -1.53, "vdW-DF2": -1.92}, "agreement": "The 3 functionals agree on the sign. They span 0.44 eV, or 30% of r²SCAN+rVV10's value.", "lower_product_from_another_start": {"about": "So in r²SCAN+rVV10 the whole adsorbate is at best metastable. The barrier to this wasn't calculated and may be high, and other products may lie lower.", "binding": "It is split into Cl3Sn (with no bond to the surface) and Cl (bonded to the surface's Ti). Within the adsorbate 1 Sn–Cl bond opened. Within the slab 3 Ti–N bonds opened.", "energy_from_the_same_zero_eV": {"r²SCAN+rVV10": -2.28, "rev-vdW-DF2": -2.12, "vdW-DF2": -3.28}}, "log10_of_the_desorption_rate_per_s": {"about": "Only an estimate, which takes the binding energy for the barrier. Its prefactor of 1e16 per second is assumed, and could be off by two or three powers of ten. Each 0.1 eV of error in the energy is about another, and r²SCAN+rVV10 mostly binds too strongly, so the true rate is probably higher, and may lie outside the range. A reaction may come first.", "150 °C": {"r²SCAN+rVV10": -2, "range_over_the_functionals": [-7, -2]}, "300 °C": {"r²SCAN+rVV10": 3, "range_over_the_functionals": [-1, 3]}}, "in_r²SCAN+rVV10": {"geometry": {"about": "A bond here is a distance within 0.4 Å of the sum of two covalent radii, or 0.3 Å with H.", "binding": "No atom of it is within bonding distance of the surface. It accepts 8 hydrogen bonds.", "hydrogen_bonds_ang": [{"surface N–H···Cl": 2.09}, {"surface N–H···Cl": 2.1}, {"surface N–H···Cl": 2.13}, {"surface N–H···Cl": 2.2}, {"surface N–H···Cl": 2.27}, {"surface N–H···Cl": 2.31}], "height_of_its_lowest_Cl_over_the_outermost_N_ang": 2.78, "its_most_changed_bonds_free_and_adsorbed_ang": {"Sn–Cl": [[2.295, 2.681], [2.295, 2.671], [2.295, 2.66], [2.295, 2.657]]}, "largest_move_in_the_slab_but_for_H_ang": {"Ti": 0.07}, "shortest_distance_to_its_periodic_images_ang": 5.47}, "parts_of_the_energy_eV": {"straining_the_slab": 0.52, "straining_the_adsorbate": 4.56, "between_its_periodic_images_without_the_slab": 0.01, "joining_the_two_in_those_shapes": -6.57}, "rVV10's_term_within_the_whole_eV": -0.52, "bader_charges_e": {"net_on_the_adsorbate's_atoms": -1.45, "at_its_closest_bonds_before_and_after": {"surface H (which had bonds to 1 N)": [0.35, 0.47], "adsorbate Cl (which had bonds to 1 Sn)": [-0.52, -0.68]}}, "dipole_of_the_free_adsorbate_debye": 0.0, "work_function_clean_and_covered_eV": [2.49, 6.09], "d_band_centre_of_the_clean_site_from_the_fermi_level_eV": {"Ti": 1.08}, "vibrations": {"about": "Harmonic and unscaled. The slab is fixed. Modes against the surface are rough, and those under 100 cm⁻¹ aren't listed.", "free_per_cm": [398, 396, 396, 359, 123, 122, 122], "adsorbed_per_cm": [232, 168, 164, 161, 151, 143, 130, 125, 117, 109, 106], "change_of_zero_point_energy_on_adsorption_eV": -0.02}, "other_relaxed_structures": [{"binding": "Its Sn is bonded to 1 N of the surface. It accepts 6 hydrogen bonds.", "closest_bonds": ["adsorbate Sn (which had bonds to 4 Cl) to surface N (which had bonds to 1 H and 3 Ti), 2.13 Å"], "energy_from_the_same_zero_eV": -1.0}], "structure": {"about": "In Å, from the slab's nearest atom, with z along the outward normal.", "cell_ang": [[10.347, 0.0, 0.0], [-5.174, 8.961, 0.0], [0.0, 0.0, 31.0]], "adsorbate": ["Sn -1.50 2.13 2.86", "Cl -3.60 3.37 1.77", "Cl -0.25 4.21 1.78", "Cl 0.60 0.89 1.79", "Cl -2.78 0.04 1.78"], "nearest_atoms_of_the_slab": ["H 0.00 0.00 0.00", "H -2.67 1.14 -0.01", "H -2.71 4.19 0.01", "H -0.01 2.94 -0.01", "H -0.07 5.61 0.00", "H -4.99 2.85 0.00", "H -2.60 -1.47 0.01", "H 2.38 1.31 0.02", "H -5.09 -0.13 0.02", "N -0.04 -0.17 -1.03", "N -2.62 1.33 -1.03", "N -2.61 4.32 -1.02", "N -0.02 2.82 -1.04", "H 2.44 4.31 0.02", "N -0.03 5.80 -1.01", "N -5.19 2.83 -1.01", "N -2.62 -1.65 -1.00", "H -5.16 5.76 0.02", "N 2.55 1.33 -0.99", "H 2.55 -1.67 0.03", "N -5.19 -0.16 -0.99", "Ti 0.84 1.34 -2.06"]}}, "as_the_other_functionals_relaxed_it": {"rev-vdW-DF2": {"lattice_longer_by_percent": 0.1, "distance_from_its_Cl_to_Ti_ang": 3.94}, "vdW-DF2": {"lattice_longer_by_percent": 2.5, "binding": "No atom of it is within bonding distance of the surface. It accepts 7 hydrogen bonds.", "distance_from_its_Cl_to_H_ang": 2.6}}, "orbital_levels_from_the_vacuum_eV": {"about": "An empty level within 1.2 eV of the vacuum is left out.", "r²SCAN+rVV10": {"free_adsorbate": {"highest_filled": -8.68, "lowest_empty": -3.93}}}, "runs_below": "They are those on the slab with its adsorbate, and any that ran out of memory. The references' had like inputs, and are left out with their warnings. The first steps were stopped after six on purpose, which the DFT code can call a failure.", "run_times": ["relaxations with a learned potential, and not DFT (125 atoms): 21 s on one shared H100.", "search for poses with the learned potential PET-MAD-S 1.6.0 and D3 (125 atoms): 1,273 s on 16 vCPUs (AMD EPYC).", "r²SCAN+rVV10 first steps from several poses in the DFT code, 4 runs (125 atoms): 352 to 2,289 s each on 8 vCPUs (AMD EPYC, Intel Xeon).", "r²SCAN+rVV10 relaxation, 3 runs (125 atoms): 164 to 1,360 s each on 8 vCPUs (AMD EPYC, Intel Xeon).", "r²SCAN+rVV10 forces at displaced structures, for vibrations, in the DFT code (125 atoms): 4,323 s on 8 vCPUs (Intel Xeon).", "run in the DFT code that needed more memory, 2 runs: 398 to 516 s each on 8 vCPUs (AMD EPYC).", "r²SCAN+rVV10 single point (125 atoms): 329 s on 16 vCPUs (AMD EPYC).", "r²SCAN+rVV10 single point, 2 runs (125 atoms): 649 to 765 s each on 8 vCPUs (AMD EPYC).", "rev-vdW-DF2 relaxation, 2 runs (125 atoms): 280 to 371 s each on 8 vCPUs (Intel Xeon).", "rev-vdW-DF2 single point, 2 runs (125 atoms): 153 to 168 s each on 8 vCPUs (Intel Xeon).", "vdW-DF2 relaxation, 2 runs (125 atoms): 657 to 813 s each on 8 vCPUs (Intel Xeon).", "vdW-DF2 single point, 2 runs (125 atoms): 97 to 141 s each on 16 vCPUs (AMD EPYC, Intel Xeon)."]}